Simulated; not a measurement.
{"formula": "SrLaFeSnO6", "space_group": "Pc", "property": "lattice thermal conductivity", "of": {"temperature_K": 300}, "method": {"name": "the phonons' Boltzmann equation with three-phonon, four-phonon and isotope scattering but none by spins, and wave-like tunnelling between branches, on forces from r²SCAN+U", "program": "The DFT code, phono3py 4.13 and FourPhonon 1.3, with our own scripts for the force constants", "known_error": "In our test of r²SCAN near 300 K on 44 crystals that are bonded in three dimensions, it lay typically 13% above single crystals' measured values and 50% above polycrystals', and one in ten was off by a factor of 2. None of those was a metal or a magnet, or held hydrogen."}, "notes": ["The crystal is taken as perfectly ordered, and any mixing of its elements on one kind of site, as in a solid solution, would usually lower the conductivity, and greatly if their masses differ widely.", "The conductivity is a mean over directions, for the perfect lattice as it is at 0 K, whether or not that survives to this temperature.", "The force constants were fitted to the forces in 70 randomly displaced supercells, with Born charges found by perturbation theory with PBEsol+U, on the crystal as relaxed in that, with a U of 3.5 eV on Fe.", "The forces are those of the antiferromagnetic state that was calculated, at 0 K. Heat that the spins carry is left out, and so is their scattering of phonons. That scattering would lower the lattice's part, above all where the spins are disordered. In our test at 300 K, MnF₂, MnO and MnTe, and NiO and Fe₂O₃ with a U, came out at 0.7 to 1.4 times their measured conductivities, but Cr₂O₃ at 3.4 times.", "The strongest bonds set the cubic forces' share, which says little of a loosely held atom.", "The carriers' medians are weighted by the heat that each mode carries, and that of the free path needn't be the product of the other two. These medians follow whichever modes still carry the heat, so more scattering can raise them.", "Branches are counted from the lowest at each wavevector.", "The phonons' mesh has 405 wavevectors, and a listed mode's share of the heat is that of all its equivalent wavevectors together. The modes nearest Γ also stand for the longer waves that the mesh misses, so their shares, and those of the lowest frequencies, depend on the mesh.", "Tunnelling between branches is in the conductivity, and is left out of the shares of the heat and of the medians.", "The heat capacity and the diffusivity too are the vibrations' alone.", "Wavevectors q are in the reciprocal axes of the conventional cell.", "The values leave out spin–orbit coupling.", "The remaining notes are on the crystal's structure and ground state.", "In our tests on oxides, the gap in r²SCAN with a U missed measured ones by 0.5 eV on average, and was about as often too wide as too narrow.", "r²SCAN+U can choose the wrong magnetic order, or give one to a crystal that really has none."], "structure": {"cell": {"a": 5.644, "b": 5.68, "c": 9.771, "beta": 125.16}, "sites": [["Sr", "2a", 0, 0.2231, 0], ["La", "2a", 0.4846, 0.2874, 0.4993], ["Fe", "2a", 0.2445, 0.2481, 0.7504], ["Sn", "2a", 0.7441, 0.2466, 0.2498], ["O", "2a", 0.0064, 0.4708, 0.7877], ["O", "2a", 0.0783, 0.0371, 0.292], ["O", "2a", 0.4264, 0.4731, 0.2117], ["O", "2a", 0.4906, 0.0421, 0.7078], ["O", "2a", 0.5586, 0.2707, 0.9974], ["O", "2a", 0.9128, 0.236, 0.5016]], "relaxed_in": "r²SCAN+U (U = 2.5 eV on Fe)", "starting_structure": "a calculated one from the Materials Project"}, "values": {"conductivity_W_per_m_K": 4.2, "conductivity_by_axis_W_per_m_K": {"a": 4.3, "b": 3.8, "c": 4.3}, "isotopically_pure_conductivity_W_per_m_K": 4.2, "conductivity_in_100_nm_grains_W_per_m_K": 2.7, "conductivity_by_axis_within_one_100_nm_grain_W_per_m_K": {"a": 2.7, "b": 2.6, "c": 2.8}, "frequency_below_which_heat_is_carried_in_100_nm_grains_cm-1": {"50%": 65, "90%": 253}, "percent_of_heat_by_the_lowest_three_branches_in_100_nm_grains": 65, "lattice_thermal_diffusivity_mm2_per_s": 1.6, "isochoric_heat_capacity_MJ_per_m3_K": 2.64, "heat_carriers": {"median_free_path_nm": 74, "median_speed_km_per_s": 3.2, "median_lifetime_ps": 14, "percent_of_heat_capacity_that_carries_half_the_heat": 0.26}, "frequency_below_which_heat_is_carried_cm-1": {"50%": 52, "90%": 185}, "percent_of_heat_by_frequency_cm-1": {"0 to 50": 37, "50 to 100": 45, "100 to 150": 3, "150 to 200": 6, "200 to 250": 3, "250 to 300": 1, "over 300": 5}, "percent_of_heat_by_branch": {"1": 22, "2": 29, "3": 28, "4": 1, "5": 2, "6": 1, "7 to 60": 17}, "modes_that_carry_the_most_heat": [{"branch": 3, "at": "q = (1/9, 0, −1/5)", "equivalent_wavevectors": 2, "frequency_cm-1": 50, "speed_km_per_s": 6.4, "lifetime_ps": 34, "percent_of_heat": 5.6}, {"branch": 3, "at": "q = (1/9, 0, 0)", "equivalent_wavevectors": 2, "frequency_cm-1": 52, "speed_km_per_s": 6.2, "lifetime_ps": 30, "percent_of_heat": 5.0}, {"branch": 3, "at": "q = (0, 1/9, 0)", "equivalent_wavevectors": 2, "frequency_cm-1": 40, "speed_km_per_s": 5.7, "lifetime_ps": 29, "percent_of_heat": 3.3}, {"branch": 2, "at": "q = (0, 1/9, 0)", "equivalent_wavevectors": 2, "frequency_cm-1": 25, "speed_km_per_s": 3.8, "lifetime_ps": 66, "percent_of_heat": 3.3}, {"branch": 3, "at": "q = (1/9, 1/9, −1/5)", "equivalent_wavevectors": 4, "frequency_cm-1": 63, "speed_km_per_s": 5.8, "lifetime_ps": 14, "percent_of_heat": 3.3}, {"branch": 3, "at": "q = (1/9, 1/9, 0)", "equivalent_wavevectors": 4, "frequency_cm-1": 65, "speed_km_per_s": 5.8, "lifetime_ps": 14, "percent_of_heat": 3.1}, {"branch": 3, "at": "q = (0, 1/9, 1/5)", "equivalent_wavevectors": 4, "frequency_cm-1": 67, "speed_km_per_s": 5.6, "lifetime_ps": 14, "percent_of_heat": 3.0}, {"branch": 3, "at": "q = (0, 0, 1/5)", "equivalent_wavevectors": 2, "frequency_cm-1": 53, "speed_km_per_s": 6.0, "lifetime_ps": 18, "percent_of_heat": 2.8}], "heat_capacity_weighted_anharmonic_linewidth_percent_of_frequency": 2.8, "cubic_forces_at_classical_thermal_displacements_percent_of_harmonic": 15, "four_phonon_percent_of_heat_carrying_phonons_scattering": 6, "tunnelling_percent_of_conductivity": 13}, "ground_state": {"method": "r²SCAN+U", "program": "dft", "energy_above_hull_meV_per_atom": 24, "magnetic_order": "antiferromagnetic"}, "notes_on_the_results": {"notes": ["The conductivity would be 6% higher without four-phonon scattering, and unchanged in the relaxation-time approximation.", "Our own correction for the longest sound waves, which phono3py's mesh samples poorly, gives 18% of the conductivity.", "The grains' walls are taken to scatter every phonon. The conductivity in grains includes 0.52 W/(m K) of tunnelling, which was calculated again with the walls' scattering added to the modes' widths. The values by axis within one grain include tunnelling.", "Tunnelling isn't calculated again for the mean values without four-phonon scattering and with one isotope of each element, but is held at 0.52 W/(m K).", "By the fitted force constants, the lowest optical mode at Γ is 89 cm⁻¹, moving the atoms mostly along b, with 72% of its kinetic energy on La and 15% on O; and the lowest mode of the waves that double the cell, at q = (0, 0, 1/2), is 69 cm⁻¹, moving the atoms mostly along b, with 41% of its kinetic energy on La, 20% on Sr, 17% on Sn and 14% on O. A mode can be low because its atoms are heavy, so these shares needn't show which atom is held most loosely.", "A separate calculation of its harmonic spectrum, by frozen waves, found no imaginary mode at its own wavevectors."]}, "run_times": {"this_property": ["Drawing of randomly displaced supercells: 7 s on 4 vCPUs (AMD EPYC).", "r²SCAN+U single point, 17 runs (spin-polarised): from 1.8 min (120 atoms, 4 k-points) to 15 min (200 atoms, 2 k-points) on 4 vCPUs, summing to 74 min.", "r²SCAN+U single point, 7 runs (spin-polarised): from 4 s (120 atoms, 4 k-points) to 6 s (200 atoms, 4 k-points) on one H100 GPU, summing to 33 s.", "r²SCAN+U single point, 50 runs (spin-polarised): from 35 s (160 atoms, 2 k-points) to 7.6 min (200 atoms, 4 k-points) on 16 vCPUs, summing to 89 min.", "PBEsol+U single point, 2 runs (40 atoms, spin-polarised): 37 s (16 k-points) and 4.2 min (75 k-points) on 4 vCPUs.", "PBEsol+U relaxation (40 atoms, 16 k-points, spin-polarised, 5 steps): 49 s on 4 vCPUs (AMD EPYC 9R45).", "PBEsol+U single point with band energies (40 atoms, 75 k-points, bands at 69 k-points, spin-polarised): 1.7 min on 16 vCPUs (AMD EPYC).", "PBEsol+U single point with band energies (40 atoms, 75 k-points, bands at 45 k-points, spin-polarised): 6.0 min on 4 vCPUs (AMD EPYC 9R14).", "PBEsol+U DFPT permittivity and Born charges with their ground state (40 atoms, 32 k-points, 32-point k-mesh for the field's response in a reduced basis, spin-polarised): 6.8 min on one H100 GPU.", "phono3py and FourPhonon, phonon Boltzmann transport with three-phonon scattering and randomly sampled four-phonon processes, after a fit of force constants to given forces (20 atoms, 405 three-phonon q-points): 15 min on 16 vCPUs (AMD EPYC).", "Together these used 34 vCPU-hours and 7.3 min of an H100."]}}